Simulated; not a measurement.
{"formula": "Sc4ZnGa", "space_group": "C2/m", "property": "electric field gradients and quadrupole couplings", "method": {"name": "r²SCAN", "program": "dft", "known_error": "In our tests on 74 crystals, none a known magnet or with a U, 83 quadrupole couplings lay typically 10% from the measured ones, but small ones can be far off, and in four salts with nearly degenerate d orbitals Fe's Mössbauer splittings were mostly 1.6 to 3 times too large."}, "notes": ["The gradients are for atoms at rest. Vzz is the tensor's principal value of largest size. A coupling is the size of eQVzz/h, for the isotope's tabulated quadrupole moment Q (Stone, IAEA, INDC(NDS)-0833, 2021). A site's number counts its element's sites in the structure's order.", "The gradients are those of the magnetic state, whose order, uneven filling of the orbitals or slight distortion can give a site a gradient or an asymmetry that the structure's symmetry forbids. Where it makes a site's atoms differ, the largest is given. An NQR line leaves out the hyperfine field of that order, which would split it.", "The remaining notes are on the crystal's structure and ground state.", "r²SCAN can give a metal moments that are too large, or that the real one lacks, and can choose the wrong order."], "caution": "Some of these results are doubtful; see the notes after them.", "structure": {"cell": {"a": 11.662, "b": 3.34, "c": 6.691, "beta": 106.66}, "sites": [["Sc", "4i", 0.3487, 0, 0.677], ["Sc", "4i", 0.3497, 0, 0.1721], ["Zn", "2a", 0, 0, 0], ["Ga", "2c", 0, 0, 0.5]], "relaxed_in": "r²SCAN", "starting_structure": "a calculated one from the Alexandria database"}, "values": {"sites": {"Sc1": {"Vzz_1e21_V_per_m2": 0.44, "asymmetry": 0.57, "isotope": "45Sc", "quadrupole_coupling_size_MHz": 2.32, "highest_NQR_line_MHz": 0.48}, "Sc2": {"Vzz_1e21_V_per_m2": -0.12, "asymmetry": 0.77, "isotope": "45Sc", "quadrupole_coupling_size_MHz": 0.628, "highest_NQR_line_MHz": 0.126}, "Zn": {"Vzz_1e21_V_per_m2": -2.8, "asymmetry": 0.95, "isotope": "67Zn", "quadrupole_coupling_size_MHz": 8.27, "highest_NQR_line_MHz": 2.21}, "Ga": {"Vzz_1e21_V_per_m2": 2.72, "asymmetry": 0.26, "Vzz_axis": "along b", "isotope": "69Ga", "quadrupole_coupling_size_MHz": 11.2, "highest_NQR_line_MHz": 5.68}}}, "ground_state": {"method": "r²SCAN", "program": "dft", "energy_above_hull_meV_per_atom": 58, "magnetic_order": "antiferromagnetic"}, "notes_on_the_results": {"notes": ["By Löwdin's projections, Ga's p orbital along the axis of Vzz holds 0.83 electrons, and the two across it 1.05 each on average. These counts move charge from anions to cations, so they compare only between sites with like neighbours, and to about 0.03 electron. In our tests such counts followed large changes of a gradient, but not always those of about 10%.", "At Sc1, Sc2 and Zn, a coarser mesh of k-points may change the gradient by up to a quarter, or by 0.04 × 10²¹ V/m² where it is small.", "Where the asymmetry is near 1, Vzz's sign and axis say little.", "The remaining notes are on the crystal's structure and ground state.", "Another structure of this formula, one built by analogy with a form of Sc₄TcGa, in space group P2_1/m, lies 53 meV per atom below the crystal."]}, "run_times": {"this_property": ["r²SCAN single point with electric field gradients, 2 runs (12 atoms, spin-polarised): 68 s (384 k-points) and 3.6 min (780 k-points) on 16 vCPUs (Intel Xeon).", "r²SCAN single point (12 atoms, 432 k-points, spin-polarised): 2.5 min on 16 vCPUs (Intel Xeon).", "Together these used 1.9 vCPU-hours."]}}